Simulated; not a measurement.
{"formula": "Na3GaF6", "space_group": "P2_1/c", "property": "orbital make-up of the electronic states", "method": {"name": "r²SCAN, with Löwdin's projections of the states", "program": "our DFT code", "known_error": "In our tests on 61 crystals, our DFT code and VASP agreed within 0.05 eV on a centre and 1 point on a share nine times in ten, but another choice of orbitals often changes a share by 10 to 60% of itself, and typically moves a centre by 0.1 eV, or by 0.3 for an early metal's d and 0.7 for a metal's p."}, "notes": ["Our DFT code projects the states on free atoms' orbitals, made orthogonal by Löwdin's method, and our own script averages over energy, so counts and shares are approximate.", "A shell's centre is the mean energy of the middle 80% of its filled states, over all its element's atoms, and its marks are the means around their 10% and 90% points. Its count includes its share of the bonds, so a formally empty shell has one too.", "What a shell has below the lowest energy that is counted, as in the 2s bands of N, O and F, is left out, so its count can be short.", "Energies are from the valence-band top, and states are counted down to −12 eV, or −17 for Ga 4s. A shell may have gaps between its marks, so its centre is a mean and needn't be a level. Weight in a distant band can pull a mark far out, and the centre too.", "The shares of the highest filled and the lowest empty state are means over any states that are degenerate with them. Those within 0.3 eV can differ, since a flatter band nearby can outweigh that state.", "The remaining notes are on the crystal's structure and ground state.", "The gap of a halide in r²SCAN is typically 25 to 35% too narrow, by our tests."], "caution": "Some of these results are doubtful; see the notes after them.", "structure": {"cell": {"a": 5.418, "b": 5.68, "c": 9.478, "beta": 124.32}, "sites": [["Na", "2a", 0, 0, 0], ["Na", "4e", 0.2255, 0.0613, 0.7449], ["Ga", "2d", 0.5, 0, 0.5], ["F", "4e", 0.1636, 0.1774, 0.4479], ["F", "4e", 0.2608, 0.7232, 0.4281], ["F", "4e", 0.3928, 0.0547, 0.2745]], "relaxed_in": "r²SCAN", "starting_structure": "a calculated one from the Open Quantum Materials Database"}, "values": {"filled_shells": {"Ga 4s": {"electrons_per_atom": 0.4, "centre_eV": -4.3, "lower_mark_eV": -4.4, "upper_mark_eV": -4.3}, "Ga 4p": {"electrons_per_atom": 0.6, "centre_eV": -2.46, "lower_mark_eV": -2.6, "upper_mark_eV": -1.8}, "F 2p": {"electrons_per_atom": 5.7, "centre_eV": -0.99, "lower_mark_eV": -2.8, "upper_mark_eV": -0.1}}, "shares_within_0.3_eV_of_the_valence_band_top_percent": {"F 2p": 99, "the rest": 1}, "shares_within_0.3_eV_of_the_conduction_band_bottom_percent": {"Ga 4s": 16, "F 2p": 6, "the rest": 78}, "shares_of_the_highest_filled_state_percent": {"F 2p": 100}, "shares_of_the_lowest_empty_state_percent": {"Ga 4s": 15, "F 2p": 4, "the rest": 81}}, "ground_state": {"method": "r²SCAN", "program": "our DFT code", "energy_above_hull_meV_per_atom": 0, "magnetic_order": "none"}, "notes_on_the_results": {"notes": ["The rest of the states lies in shells that aren't named, such as most elements' outer s, or in no orbital, as between the atoms. At the conduction-band bottom it is so large that the named shells are a poor description. Most metals' empty p shells aren't projected on, so their neighbours' counts and shares take in part of that weight."]}, "run_times": {"this_property": ["Our DFT code, r²SCAN single point with density of states (20 atoms, 100 k-points, 700-point k-mesh for the density of states): 25 s on 16 vCPUs (AMD EPYC)."]}}